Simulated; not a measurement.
{"formula": "MgPuCl6", "space_group": "C2/m", "property": "band gap", "method": {"name": "HSE06, without phonons or spin–orbit coupling", "program": "dft", "known_error": "We have no test on such magnets, and in our tests on four magnetic dioxides of actinides HSE06 missed the measured gap by 0.3 eV on average."}, "notes": ["The least direct gap is taken within one spin.", "HSE06's band edges were sought on its k-mesh, at points where the ground state's bands lie at or near their edges, and where its own levels pointed to a narrower gap. So a place that symmetry doesn't fix is usually taken from those bands, and is only rough.", "Spin–orbit coupling, which is left out, splits a partly filled f shell, and may change this gap markedly.", "Coordinates of k are in the reciprocal axes of the conventional cell.", "The remaining notes are on the crystal's structure and ground state.", "A partly filled 5f shell has several states in r²SCAN, and a calculation can end in one that is up to 0.1 eV per atom above the lowest, with another gap and another ranking of the magnetic orders.", "r²SCAN puts the filled 5f levels of plutonium too high and the empty ones too low, so the real gap may be much wider than r²SCAN's, as it was by 1.5 to 2 eV in our tests of three dioxides.", "r²SCAN+rVV10 can choose the wrong magnetic order, or give one to a crystal that really has none."], "caution": "The crystal's structure or ground state is in some doubt; see the notes after the results.", "values": {"band_gap_eV": 2.59, "gap_type": "indirect", "valence_top_at": "zone-boundary point k = (0, 1, 0.5)", "conduction_bottom_at": "near k = (0.47, 0, −0.52)", "least_direct_gap_eV": 2.65, "least_direct_gap_at": "near k = (0.33, 1, −0.33)", "band_gap_with_spin_orbit_eV": null}, "structure": {"cell": {"a": 6.373, "b": 10.828, "c": 6.351, "beta": 107.08}, "sites": [["Mg", "2a", 0, 0, 0], ["Pu", "2d", 0, 0.5, 0.5], ["Cl", "4i", 0.2494, 0, 0.7546], ["Cl", "8j", 0.2365, 0.1578, 0.2403]], "relaxed_in": "r²SCAN+rVV10", "starting_structure": "a calculated one from the Alexandria database"}, "ground_state": {"method": "r²SCAN+rVV10", "program": "dft", "energy_above_hull_meV_per_atom": 45, "band_gap_eV": 1.05, "band_gap_with_spin_orbit_eV": 1.06, "magnetic_order": "ferromagnetic", "kind_of_order_is_decided_in_this_method": false}, "notes_on_the_results": {"notes": ["Both edges belong to the majority spin.", "HSE06 with spin–orbit coupling isn't set up here for magnets. The change that the coupling makes in r²SCAN+rVV10 would leave a gap of 2.60 eV, but what it does to this partly filled shell there needn't hold in HSE06.", "The remaining notes are on the crystal's structure and ground state.", "The ground state's moments on plutonium are the spins alone, without the orbital moments that spin–orbit coupling brings. The real moments on plutonium, and their order, may be quite different, or they may vanish.", "The magnetic order is undecided, since the lowest states are too close to rank with confidence.", "The gap depends on the order: in r²SCAN+rVV10 and on the same k-points, another state, with opposed spins and no net moment, has a gap that is 0.10 eV wider."]}, "run_times": {"this_property": ["HSE06 single point with band energies, 2 runs (8 atoms, 36 k-points, bands at 4 k-points, spin-polarised): 2.8 to 3.2 min each on 16 vCPUs (AMD EPYC).", "PBEsol+U single point, 2 runs (8 atoms, 18 k-points, spin-polarised): 6 to 8 s each on 4 vCPUs (AMD EPYC).", "PBEsol+U search for the lowest filling of the orbitals (8 atoms, 18 k-points, spin-polarised, light settings): 54 s on 4 vCPUs (AMD EPYC).", "Together these used 1.7 vCPU-hours."]}}